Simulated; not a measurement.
{"fragment": "CH3CCHCCH", "formula": "C5H5", "face": "ScSi(010)", "about": "Part of a network of reactions for the thermal atomic layer deposition of ScSi on itself. The slab was cut from the crystal at rev-vdW-DF2's lattice (a = 3.975, b = 9.870, c = 3.658 Å), and is 7.6 Å thick, with its lowest 50% of atoms held and Sc and Si outermost. In rev-vdW-DF2 it had the lowest surface energy of 26 endings of 9 low-index faces that aren't polar, each in its smallest cell, at chemical potentials midway between those of the film's equilibria with its two neighbouring solids. In rev-vdW-DF2's tests of this slab with Cl, CO and an adatom, a finer k-mesh than the energies' moved an energy of adsorption by up to 0.01 eV (0.6%), a wider cell (where the site was the same) by 0.007 eV (0.3%), and more held layers by 0.02 eV (1.1%), where the percentages are of those energies' mean size. Its low work function can bring the program's warning of density in the vacuum, but 7.5 Å more vacuum moved the energies of HN(CH₃)₂, CH₃ and Br by at most 0.001 eV (0.1% of their binding).", "method": "Plane-wave PAW DFT. rev-vdW-DF2 made the structures and vibrations, from starts that learned potentials proposed, and r²SCAN+rVV10, optB88-vdW and RPBE are single points on those structures. optB88-vdW is close kin to rev-vdW-DF2, so their agreement shows little, and RPBE has no dispersion, so it binds large fragments too weakly. A star marks what is adsorbed. Each fragment is alone in its cell on a clean face, where a film that grows is crowded and rough. Energies are electronic, with no zero-point energy unless they say so. The slab is Sc32Si32, with its lowest 32 atoms held, in a cell of 1.16 nm² by 25 Å, with a dipole correction. Its k-mesh is 2×2 shifted for structures and 3×3 for energies, which are extrapolated from a Gaussian smearing of 0.2 eV. Each energy had a search for lower electronic states. rev-vdW-DF2's also tested for a magnet, and the other methods have spin only where it found one. Free molecules and solids were relaxed in rev-vdW-DF2 too, in cells and meshes of their own, and each method has one cutoff for them and the slab. Atoms count as bonded within 1.22 times the sum of their covalent radii plus 0.1 Å, and hollows of different stacking aren't told apart. Wavenumbers are with the slab held still, so by the reduced mass the stretch of a bond to one of its atoms is too low, by up to about half where that atom is much the lighter.", "search": "The learned potential PET-MAD relaxed 112 starts, which were made by docking it at random sites. It then tried 96 changes to the lowest. Another learned potential relaxed 144 more starts. DFT relaxed 5 of the proposed structures.", "known_errors": ["Against 9 binding energies of H, O and small molecules on Ru, Rh and Ir, derived from measurements, the mean absolute error was 0.33 eV (29% of the mean size) in rev-vdW-DF2, 0.49 (43%) in r²SCAN+rVV10, 0.33 (29%) in optB88-vdW and 0.29 (25%) in RPBE. In rev-vdW-DF2, all of them were too strong. RPBE's error is mostly that of NH₃ and two alkanes, which it binds too weakly or not at all. In rev-vdW-DF2, 7 differences between them of over 0.2 eV (0.61 on average) were 25% off, and 100% had the right sign. So rev-vdW-DF2 missed our pass mark (0.2 eV and 25%, with differences under 50% off and 85% right in sign). Trends between faces are barely tested. No measured case had a halogen, a precursor or a large ligand, or was on Mo or a compound.", "A random 75 early fragments were searched again, about three times as hard and from another seed. In rev-vdW-DF2 that found a state over 0.1 eV lower (3% of a mean formation energy) in 6 of them, by at most 0.8 eV. The larger ones among them had had about 50 to 65 starts on PET-MAD, where later ones have 112."], "first_starts_that_became_something_else_on_PET-MAD": {"cyclo[C(CH3)CHCCH]*": 1}, "formation_energy_eV": {"reaction": "5 CH4(g) → CH3CCHCCH* + 7.5 H2(g)", "rev-vdW-DF2": 5.22, "r²SCAN+rVV10": 5.96, "optB88-vdW": 5.11, "RPBE": 6.76, "range": "1.65 eV, 29% of their mean size (0.85 eV without RPBE)", "signs": "agree"}, "in_rev-vdW-DF2": {"bonded": "C to 2 Sc and 1 Si (×2); C to 2 Sc", "bonds_to_the_slab_Å": {"C1–Si(s)": [1.99], "C1–Sc(s)": [2.31, 2.31], "C3–Si(s)": [1.92], "C3–Sc(s)": [2.41, 2.41], "C6–Sc(s)": [2.39, 2.4]}, "own_bonds_Å": {"C1–C3": 1.46, "C3–C4": 1.46, "C4–C6": 1.38, "C6–C7": 1.52}, "bader_charge_e": -2.71, "bader_charges_e": {"C1": -1.03, "C3": -0.97, "C4": -0.08, "C6": -0.57, "C7": 0.01}, "work_function_eV": {"clean": 2.93, "with_it": 3.15}, "d_band_centre_of_the_bonded_atoms_when_clean_eV": 1.38, "largest_move_of_a_slab_atom_Å": 0.42, "wavenumbers_cm-1": "67 140 147 207 211 247 335 378 427 439 541 597 623 893 927 960 1006 1031 1083 1194 1250 1352 1410 1413 1442 2866 2879 2902 2929 2970", "poses_and_their_eV_above_it_on_the_structures_mesh": [["C to 2 Sc and 1 Si (×2); C to 2 Sc", 0.0], ["C to 2 Sc and 1 Si (×2); C to 2 Sc", 0.07], ["C to 2 Sc (×2); C to 2 Sc and 1 Si; C to 1 Sc", 0.08], ["C to 2 Sc and 1 Si (×2); C to 1 Sc; C to 2 Sc", 0.33]], "structure_Å": "C1 0.00 0.00 1.28; H2 -0.27 0.25 2.32; C3 1.06 -0.98 1.06; C4 1.83 -1.68 2.08; H5 1.57 -1.43 3.13; C6 2.83 -2.59 1.82; C7 3.55 -3.24 2.99; H8 3.17 -2.90 3.96; H9 4.64 -3.04 2.97; H10 3.48 -4.34 2.96; Si(s) -1.10 1.01 -0.02; Sc(s) -1.00 -1.65 0.02; Sc(s) 1.56 1.14 0.02; Si(s) 1.63 -1.50 -0.70; Sc(s) 4.26 -1.68 0.14; Sc(s) 2.03 -4.11 0.14"}, "run_times": ["a search for a fragment's poses with the learned potential PET-MAD (74 atoms): 699 s on 16 vCPUs (Intel Xeon).", "relaxations with a learned potential, and not DFT (74 atoms): 31 s on one shared H100.", "rev-vdW-DF2 relaxation of a slab, 6 runs (64 to 74 atoms): 66 to 380 s each on 16 vCPUs (AMD EPYC, Intel Xeon).", "rev-vdW-DF2 single point on a slab, with a search for lower electronic states, 3 runs (64 to 74 atoms): 26 to 285 s each on 16 vCPUs (AMD EPYC, Intel Xeon).", "r²SCAN+rVV10 single point on a slab, with a search for lower electronic states, 2 runs (64 to 74 atoms): 99 to 152 s each on 16 vCPUs (AMD EPYC, Intel Xeon).", "optB88-vdW single point on a slab, with a search for lower electronic states, 2 runs (64 to 74 atoms): 34 s each on 16 vCPUs (AMD EPYC).", "RPBE single point on a slab, with a search for lower electronic states, 2 runs (64 to 74 atoms): 44 to 48 s each on 16 vCPUs (AMD EPYC, Intel Xeon).", "rev-vdW-DF2 force constants of an adsorbate by finite differences in the DFT code, 2 runs (74 atoms): 580 to 1,270 s each on 16 vCPUs (AMD EPYC, Intel Xeon)."]}